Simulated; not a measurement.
{"formula": "RhPb", "space_group": "P6/mmm", "property": "relaxed structure and ground state", "method": {"name": "PBEsol", "program": "VASP 6.6.1", "in_general": "The crystal is relaxed with density functional theory in VASP, a plane-wave PAW code, using PBEsol, a GGA functional, with spin. DFT starts from a learned potential's guess (PET-MAD or PET-OMat) where that lies near the starting structure, and from the starting structure too where the guess goes far. A few collinear magnetic orders are tried wherever a moment survives, and the relaxation keeps the starting symmetry unless such an order lowers it. All this is at 0 K, for perfectly ordered crystals, without zero-point energy, spin–orbit coupling, a Hubbard U or long-range dispersion forces. VASP gives the energies, forces and stresses, and our own optimiser moves the atoms and the cell, with the stress corrected for the finite cutoff."}, "values": {"volume_Å3_per_atom": 20.59, "density_g_per_cm3": 12.5, "formation_energy_eV_per_atom": -0.063, "band_gap_eV": 0.0, "magnetic_order": "none"}, "structure": {"cell": {"a": 5.661, "c": 4.452}, "sites": [["Rh", "3f", 0.5, 0, 0], ["Pb", "1a", 0, 0, 0], ["Pb", "2d", "1/3", "2/3", 0.5]], "relaxed_in": "PBEsol", "starting_structure": "a measured one from the Crystallography Open Database", "before_relaxation": {"space_group": "P6/mmm", "cell": {"a": 5.678, "c": 4.428}, "sites": [["Rh", "3f", 0.5, 0, 0], ["Pb", "1a", 0, 0, 0], ["Pb", "2d", "1/3", "2/3", 0.5]]}}, "measured": ["Measured at an unlisted temperature: a = 5.678 Å and c = 4.428 Å (Zeitschrift für Metallkunde 63, 751, 1972; COD 1537877). The relaxed volume is 0.1% smaller."], "notes_on_the_results": {"notes": ["Relaxed RhPb: space group P6/mmm, 6 atoms in the primitive cell, 20.59 Å³ per atom, 12.50 g/cm³", "Neighbours: Rh has 6 Pb (4 at 2.76 and 2 at 2.83 Å) and 4 Rh at 2.83 Å. Pb1 has 6 Rh at 2.83 Å. Pb2 has 6 Rh at 2.76 Å and 3 Pb at 3.27 Å.", "Formation energy: −0.063 eV per atom, from fcc Rh (space group Fm-3m) and fcc Pb (space group Fm-3m).", "Magnetism: no moments. No lower state came from starting with parallel spins.", "Band gap (PBEsol): none, so it is a metal. The density of states at the Fermi level, averaged over about 0.1 eV, is 0.34 per eV per atom."]}, "run_times": {"this_calculation": ["VASP, PBEsol single point, 4 runs (6 atoms): from 17 s (252 k-points, light settings) to 56 s (252 k-points, spin-polarised, light settings) on 16 vCPUs (AMD EPYC), summing to 2.5 min.", "The learned potential PET-OMat, finite-difference Hessian to precondition DFT's relaxation, 2 runs (6 atoms): 8 to 11 s each on 4 vCPUs (AMD EPYC).", "VASP, PBEsol relaxation, 2 runs (6 atoms, 3 steps): 77 s (189 k-points) and 3.4 min (441 k-points) on 16 vCPUs (AMD EPYC).", "VASP, PBEsol single point with band energies (6 atoms, 441 k-points, bands at 106 k-points): 81 s on 16 vCPUs (AMD EPYC).", "Together these used 2.3 vCPU-hours."]}}